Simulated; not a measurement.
{"formula": "Ba2ZnTeS5", "space_group": "Cmc2_1", "property": "Bader charges", "method": {"name": "r²SCAN+rVV10, with Bader's analysis of the density", "program": "our DFT code", "known_error": "In our tests on over 100 crystals, our DFT code's and VASP's mean charges of an element differed by 0.01 e in the median, and by about 0.3 e at most, in perchlorates, where our DFT code's match a calculation with all the electrons."}, "notes": ["Sites are numbered by element in the order of the structure's list, and are given only where an element's atoms differ by 0.05 e or more.", "A Bader charge is not an oxidation state: in a salt it's usually smaller, and in an alloy it also counts how the atoms share the space.", "Our own script averages the atoms' charges, and gives any maximum of the density on a bond between two like atoms of a non-metal or metalloid to those atoms.", "The values leave out spin–orbit coupling.", "The remaining notes are on the crystal's structure and ground state.", "Without spin–orbit coupling, a narrow gap in r²SCAN+rVV10 of a compound of Sb, Te, Hg or Tl can be too wide as well as too narrow."], "structure": {"cell": {"a": 4.059, "b": 18.083, "c": 12.523}, "sites": [["Ba", "4a", 0, 0.1044, 0], ["Ba", "4a", 0, 0.1252, 0.385], ["Zn", "4a", 0, 0.4439, 0.2368], ["Te", "4a", 0, 0.2152, 0.6723], ["S", "4a", 0, 0.0553, 0.6419], ["S", "4a", 0, 0.2785, 0.0307], ["S", "4a", 0, 0.3057, 0.3146], ["S", "4a", 0, 0.3509, 0.6901], ["S", "4a", 0, 0.5002, 0.3986]], "relaxed_in": "r²SCAN+rVV10", "starting_structure": "a calculated one from the Alexandria database"}, "values": {"mean_charges_e": {"Ba": 1.48, "Zn": 0.91, "Te": 1.27, "S": -1.03}, "charges_of_unlike_sites_e": {"S1": -1.03, "S2": -0.92, "S3": -0.93, "S4": -1.03, "S5": -1.24}, "mean_basin_volumes_Å3": {"Ba": 25.8, "Zn": 13.8, "Te": 20.1, "S": 28.9}}, "ground_state": {"method": "r²SCAN+rVV10", "program": "our DFT code", "energy_above_hull_meV_per_atom": 54, "magnetic_order": "none"}, "run_times": {"this_property": ["Our DFT code, r²SCAN+rVV10 single point with Bader charges (18 atoms, 80 k-points): 17 s on 16 vCPUs (AMD EPYC)."]}}